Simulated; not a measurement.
{"formula": "Gd2Al", "space_group": "Pnma", "property": "magnetic ground state among collinear orders", "method": {"name": "r²SCAN", "program": "dft", "known_error": "On compounds whose moments are Gd's in our tests, it told rightly whether a magnet has a net moment or is an antiferromagnet in 74 of 88, and gave a net moment to 14 of the 68 antiferromagnets. Its competing phases and elements may have used one too. Put on one zero, their energies agreed within 0.13 meV per atom in nine of ten, but about one magnetic run in fifty ended in another state."}, "notes": ["The moments are spins alone, and a site's is that within a sphere whose radius is about 0.4 of its atom's shortest bond.", "A label such as Gd1 counts that element's sites, in the structure's order.", "The polarisation is averaged over about 0.1 eV.", "r²SCAN can choose the wrong magnetic order in a metal."], "caution": "Some of these results are doubtful; see the notes after them.", "values": {"magnetic_order": "ferromagnetic", "kind_of_order_is_decided_in_this_method": true, "net_moment_μB_per_formula_unit": 15.27, "magnetisation_T": 2.19, "site_moments_μB": {"Gd1": 7.47, "Gd2": 7.26, "Al": -0.16}, "spin_polarisation_at_fermi_level_percent": 32, "list_of_orders": [{"order": "parallel spins", "energy_meV_per_magnetic_atom": 0}, {"order": "spins opposed in none of the Gd1–Gd1 pairs at 3.34 Å, none of the Gd1–Gd2 pairs at 3.42 Å, half at 3.46 Å and all of the Gd2–Gd2 pairs at 4.55 Å", "energy_meV_per_magnetic_atom": 15.1}, {"order": "spins opposed in none of the Gd1–Gd1 pairs at 3.34 Å, none of the Gd1–Gd2 pairs at 3.42 Å, half at 3.46 Å and none of the Gd2–Gd2 pairs at 4.55 Å", "energy_meV_per_magnetic_atom": 15.6}, {"order": "spins opposed in all of the Gd1–Gd1 pairs at 3.34 Å, none of the Gd1–Gd2 pairs at 3.42 Å, half at 3.46 Å and all of the Gd2–Gd2 pairs at 4.55 Å", "energy_meV_per_magnetic_atom": 41}]}, "structure": {"cell": {"a": 6.646, "b": 5.271, "c": 9.263}, "sites": [["Gd", "4c", 0.0037, 0.25, 0.2304], ["Gd", "4c", 0.2291, 0.25, 0.5823], ["Al", "4c", 0.2382, 0.25, 0.9129]], "relaxed_in": "r²SCAN", "starting_structure": "a calculated one from the Open Quantum Materials Database"}, "ground_state": {"method": "r²SCAN", "program": "dft", "energy_above_hull_meV_per_atom": 40}, "notes_on_the_results": {"notes": ["By their coarse meshes of k-points, the list's energies can be several meV off.", "This is the lowest state found from 16 collinear starts. The list's distances and energies, per Gd, are from rougher runs with fewer k-points, on the structure relaxed from parallel spins. With the two compared states relaxed and with the full k-points, the best other state lies 12.4 meV per Gd higher. The list leaves out further states, from +17.7 up."]}}